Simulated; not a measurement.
{"material": "Fm-3m BaF₂(111) on monolayer WSe₂", "what": "A dielectric film's permittivity, and the inverse capacitance of its ideal interface, calculated in r²SCAN+rVV10", "check_against_measurements": "The interface capacitance from this method failed its check against measurements, so it is only an ideal, abrupt interface's and shouldn't be taken for a real device's. On six measured capacitors it did worse than guessing, being about 60 m²/F too low for two of amorphous Al₂O₃, for which sapphire stood in, and from 7 too low to 9 too high for the others. The permittivities were far better than guessing, but also missed the bars that were set beforehand: the static one through a few crystals with soft modes, and the electronic one narrowly.", "cell": {"method": "Both lattices are from r²SCAN+rVV10 in VASP, and the channel is strained to fit the film. This is the pair's smallest fit, whose faces needn't be those that would grow. The learned potential PET-MAD, with D3's dispersion, relaxed 32 placings and chose the endings and how the two lie, on a thicker channel that was then cut to one layer. r²SCAN+rVV10 in our DFT code then relaxed the stack to 0.01 eV/Å, within any symmetry that it nearly had, and with the channel's furthest plane of atoms held where that potential left it. The DFT runs have no spin. It wasn't searched for unstable modes, and nothing tests whether the two would react.", "film": {"bulk_lattice_lengths_A": [6.155, 6.155, 6.155], "atoms": 72, "thickness_between_outer_atoms_A": 19.4, "plane_at_the_interface_before_relaxing": "4 F"}, "channel": {"bulk_lattice_lengths_A": [3.299, 3.299, 13.083], "atoms": 21, "thickness_between_outer_atoms_A": 3.4, "plane_at_the_interface_before_relaxing": "7 Se", "strain_in_the_plane": "−0.3% and −0.3%"}, "shortest_distance_across": "3.01 Å, from the channel's Se to the film's F"}, "warnings": ["The film meets the channel with a bare cut of its crystal, whose atoms lack neighbours. A real, passivated face may lie further off, and each Å of vacuum adds 11.3 m²/F."], "definitions": "The permittivity is along the film's normal. For a film of thickness t, 1/C per area is t/(ε ε₀) plus this one interface's inverse capacitance, and a capacitor's other interface adds its own. t counts from where the film would begin if all its atoms had the density of its middle, and each Å by which that plane is moved into the film adds 11.29/ε m²/F. A negative value only means that the film acts thinner than t. The added oxide thickness is the same quantity in Å of SiO₂. The channel's quantum capacitance is left out, and is a further term in series, which can be far larger. Here t counts from 1.88 Å above the channel's highest atom. Our DFT code's own output counts t from the input's dielectric_boundary, midway between the two sides, so it prints another value.", "with_relaxed_ions": {"method": "r²SCAN+rVV10, on 3×3 k-points with 0.026 eV of Fermi–Dirac smearing. A charged sheet over the film draws in 3×10¹² electrons per cm², and the values come from a straight line through the potential's change in the film. The ions relax in its field, at 0 K, with the film free along its normal and in shear but clamped in its plane. In it, freeing the ions lowered the inverse capacitance by over 2 m²/F, which is our sign to check it. For these values the stack was run again, after a tighter relaxation. That moved atoms up to 0.12 Å from the structure below, and for these values t counts from 1.87 Å above the highest atom under the film.", "program": "Our DFT code (PAW, with plane waves that fade out by 627 eV)", "known_error": "Untested on this build. The inverse capacitance failed its check. It can also be sensitive to how tightly a stack was relaxed.", "warnings": ["Some of these results are doubtful; see the notes after them."], "errors_from_the_lines_bend_and_any_leak_alone": {"permittivity": 0.02, "inverse_capacitance_m2_per_F": 0.05}, "static_permittivity": 7.41, "inverse_interface_capacitance_m2_per_F": 6.3, "added_oxide_thickness_A": 2.2, "notes_on_the_results": {"warnings": ["The structure below isn't a minimum, as a tighter relaxation moved atoms by up to 0.12 Å. The frozen values are from before that and the relaxed ones from after, so they differ by more than the ions' response."]}}, "with_frozen_ions": {"method": "r²SCAN+rVV10, on 3×3 k-points with 0.026 eV of Fermi–Dirac smearing. A charged sheet over the film draws in 3×10¹² electrons per cm², and the values come from a straight line through the potential's change in the film. The ions are frozen.", "program": "Our DFT code (PAW, 500 eV)", "known_error": "The permittivity was 5% too high on average, against 36 measured crystals. This inverse capacitance wasn't compared with measurements. A k-mesh twice as fine moved it by up to 0.3 m²/F on ten electrodes. VASP repeated it within 0.5 on five of the six stacks that had a value in both codes.", "warnings": ["Some of these results are doubtful; see the notes after them."], "errors_from_the_lines_bend_and_any_leak_alone": {"permittivity": 0.001, "inverse_capacitance_m2_per_F": 0.02}, "electronic_permittivity": 2.3, "inverse_interface_capacitance_m2_per_F": 9.0, "added_oxide_thickness_A": 3.1, "notes_on_the_results": {"warnings": ["The structure below isn't a minimum, as a tighter relaxation moved atoms by up to 0.12 Å. The frozen values are from before that and the relaxed ones from after, so they differ by more than the ions' response."]}}, "bulk_crystal": {"method": "The dielectric response of the film's bulk crystal in r²SCAN+rVV10, along the film's normal, at 0 K and in a fixed cell", "program": "our DFT code", "known_error": "Against measurements, the electronic value was 5% too high on average (41 crystals). The static one was a median of 5% off (43), but up to 60% too high where a mode is soft, and over three times too high in rutile.", "pressure_at_this_lattice_GPa": 0.2, "static_permittivity": 7.33, "electronic_permittivity": 2.3}, "structure": {"about": "As relaxed above. The first 72 atoms are the film's.", "cell_in_the_plane_A": [[8.705, 0.0], [-4.352, 7.539]], "symbols": "F Ba F F Ba F F Ba F F Ba F F Ba F F Ba F F Ba F F Ba F F Ba F F Ba F F Ba F F Ba F F Ba F F Ba F F Ba F F Ba F F Ba F F Ba F F Ba F F Ba F F Ba F F Ba F F Ba F F Ba F Se W Se Se W Se Se W Se Se W Se Se W Se Se W Se Se W Se", "positions_A": "4.35 7.53 31.62; 2.18 1.25 30.81; 0.00 2.51 29.90; 2.18 1.25 28.18; 0.00 2.51 27.27; 0.00 0.00 26.37; 0.00 2.51 24.59; 0.00 0.00 23.70; 2.18 1.25 22.81; 0.00 0.00 21.03; 2.18 1.26 20.14; 0.00 2.51 19.25; 2.18 1.26 17.47; 0.00 2.51 16.57; 4.35 7.54 15.65; 0.01 2.50 13.93; 4.36 7.54 13.01; 2.18 1.26 12.21; 6.53 3.76 31.62; 0.00 5.02 30.81; -2.18 6.28 29.90; 0.00 5.02 28.18; -2.18 6.28 27.27; -2.18 3.77 26.37; -2.18 6.28 24.59; -2.17 3.77 23.70; 0.00 5.02 22.81; -2.17 3.77 21.03; 0.00 5.03 20.14; -2.18 6.28 19.25; 0.00 5.03 17.46; -2.18 6.28 16.57; 6.53 3.77 15.67; -2.19 6.29 13.93; 6.53 3.76 13.05; -0.01 5.03 12.34; 0.00 7.53 31.62; 6.53 1.25 30.81; 4.35 2.51 29.90; 6.53 1.25 28.18; 4.35 2.51 27.27; 4.35 0.00 26.37; 4.35 2.51 24.59; 4.35 0.00 23.70; 6.53 1.25 22.81; 4.35 0.00 21.03; 6.53 1.26 20.14; 4.35 2.51 19.25; 6.53 1.26 17.47; 4.35 2.51 16.59; 4.35 0.00 15.67; 4.35 2.51 13.95; 4.35 0.01 13.04; 6.53 1.26 12.22; 2.18 3.76 31.62; 4.35 5.02 30.81; 2.18 6.28 29.90; 4.35 5.02 28.18; 2.18 6.28 27.27; 2.18 3.77 26.37; 2.18 6.28 24.59; 2.18 3.77 23.70; 4.35 5.02 22.81; 2.18 3.77 21.03; 4.35 5.03 20.14; 2.18 6.28 19.25; 4.35 5.03 17.47; 2.18 6.28 16.57; 2.18 3.77 15.66; 2.19 6.29 13.93; 2.18 3.77 13.04; 4.36 5.01 12.22; 5.77 3.88 6.01; 5.14 5.68 7.68; 5.77 3.88 9.35; 3.28 6.04 6.01; 7.01 0.30 7.68; 3.27 6.04 9.35; 2.66 2.81 6.01; 2.04 4.61 7.67; 2.66 2.82 9.35; 5.14 0.66 6.01; 4.52 2.45 7.68; 5.14 0.65 9.34; 0.17 4.96 6.00; -0.46 6.75 7.67; 0.17 4.96 9.33; -0.45 1.73 6.01; -1.07 3.52 7.68; -0.45 1.73 9.35; -2.32 7.12 6.01; 1.42 1.37 7.68; -2.32 7.11 9.35"}, "run_times": ["structure search with the learned potential PET-MAD and D3 (114 atoms): 136 s on 16 vCPUs (Intel Xeon).", "r²SCAN+rVV10 relaxation of the stack in our DFT code (93 atoms): 166 s on 16 vCPUs (AMD EPYC).", "r²SCAN+rVV10 gating of the stack with frozen ions in our DFT code (93 atoms): 347 s on 16 vCPUs (AMD EPYC).", "r²SCAN+rVV10 gating of the stack with relaxed ions in our DFT code (93 atoms): 835 s on 32 vCPUs (AMD EPYC).", "r²SCAN+rVV10 dielectric response of the bulk crystal in our DFT code (3 atoms): 16 s on 16 vCPUs (AMD EPYC).", "r²SCAN+rVV10 gating of the stack with relaxed ions in our DFT code (93 atoms): 1,119 s on 60 vCPUs (Intel Xeon)."]}